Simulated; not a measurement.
{"formula": "CrO3", "space_group": "Pmc2_1", "property": "Bader charges", "method": {"name": "r²SCAN+rVV10, with Bader's analysis of the density", "program": "our DFT code", "known_error": "In our tests on over 100 crystals, our DFT code's and VASP's mean charges of an element differed by 0.01 e in the median, and by about 0.3 e at most, in perchlorates, where our DFT code's match a calculation with all the electrons."}, "notes": ["Sites are numbered by element in the order of the structure's list, and are given only where an element's atoms differ by 0.05 e or more.", "A Bader charge is not an oxidation state: in a salt it's usually smaller, and in an alloy it also counts how the atoms share the space.", "Our own script averages the atoms' charges, and gives any maximum of the density on a bond between two like atoms of a non-metal or metalloid to those atoms.", "The remaining notes are on the crystal's structure and ground state.", "The gap in r²SCAN+rVV10 is typically 20 to 30% too narrow, by our tests."], "structure": {"cell": {"a": 3.069, "b": 6.475, "c": 5.414}, "sites": [["Cr", "2a", 0, 0.2296, 0], ["O", "2a", 0, 0.0048, 0.4245], ["O", "2a", 0, 0.3536, 0.7517], ["O", "2b", 0.5, 0.2834, 0.1447]], "relaxed_in": "r²SCAN+rVV10", "starting_structure": "a calculated one from the Alexandria database"}, "values": {"mean_charges_e": {"Cr": 2.18, "O": -0.73}, "charges_of_unlike_sites_e": {"O1": -0.65, "O2": -0.63, "O3": -0.91}, "mean_basin_volumes_Å3": {"Cr": 7.0, "O": 15.6}}, "ground_state": {"method": "r²SCAN+rVV10", "program": "our DFT code", "energy_above_hull_meV_per_atom": 90, "magnetic_order": "none"}, "notes_on_the_results": {"notes": ["The remaining notes are on the crystal's structure and ground state.", "Another structure of this formula, one from the Materials Project in space group Ama2, lies 47 meV per atom below the crystal."]}, "run_times": {"this_property": ["Our DFT code, r²SCAN+rVV10 single point with Bader charges (8 atoms, 360 k-points): 32 s on 4 vCPUs (Intel Xeon)."]}}